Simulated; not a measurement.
{"material": "amorphous As₁₃Se₈₇", "family": "selector and phase-change alloys", "design": {"base": "Se", "second": "As", "second_percent": 13, "third": null, "third_percent": 0, "fourth": null, "fourth_percent": 0}, "nominal_atomic_percent": {"As": 13.0, "Se": 87.0}, "method": "One cell of this glass, which learned potentials quenched from the melt and DFT then relaxed. One cell's values scatter about the glass's. The melts were cooled under a load, which was chosen to bring six trial glasses near their measured densities. So fast a quench leaves more disorder than a real glass has, and the composition may really crystallise or unmix. VASP then calculated the cells in r²SCAN+rVV10 at one k-point, without spin. A learned potential proposes how the ions follow a strain or a field, and directions in which it slides are pinned. That can leave one cell's modulus a fifth too high. The moduli are Voigt's averages, an upper bound. Neighbours are counted within 0.4 Å of the sum of their covalent radii but not across four-membered rings, and their means are over the atoms. The mean bond length averages each kind of bond's median. The formation energy is from the elements' crystals and molecules, with no correction. The electrons' responses are plain r²SCAN's. The spectrum is of independent electrons on a finer mesh, with the empty bands raised by HSE06's shift. Tauc's line is fitted where α is 100,000 to 400,000 per cm. The index is at 1550 nm, from that spectrum alone. The index leaves out the defects' absorption, below the Tauc gap or under 0.25 eV in r²SCAN. A nearly gapless cell's index can be a fifth from the others'.", "check_against_measurements": {"summary": "Against measurements on chalcogenide films and glasses, this method's mean error, and its root-mean-square error in a change, were: density 3% low and 4% (32 cases, and 1 with no value); Young's modulus 14% low and 20% (32 cases); index 7% high and 11% (18 cases); dielectric constant κ 4% high and 24% (8 cases, and 2 with no value); Tauc gap 22% low and 29% (27 cases). Over amorphous materials of all sorts, they were 1% high and 2% for 50 bond lengths, and 1% high and 13% for 53 coordination numbers. Between like materials the Tauc gap did no better than predicting no change. There were too few cases to judge dielectric constant κ. No formation energy or thermal conductivity was compared.", "properties": {"density": {"bar": "met", "least_change_taken_as_resolved": "10%"}, "Young's modulus": {"bar": "missed, with an error in a change of 20%, against a bar of 13% and 44% for predicting no change", "least_change_taken_as_resolved": "22%"}, "refractive index": {"bar": "missed, with an error in a change of 11%, against a bar of 3.5% and 22% for predicting no change", "least_change_taken_as_resolved": "13%"}, "mean bond length": {"bar": "missed, with an error in a change of 2.7% among films, against a bar of 2% and 22% for predicting no change", "least_change_taken_as_resolved": "4%"}, "mean coordination number": {"bar": "missed, with an error in a change of 13% (15% among films), against a bar of 10% and 69% for predicting no change", "least_change_taken_as_resolved": "17%"}}, "failed": {"Tauc gap, between like materials": "an error in a change of 29%, against a bar of 9% and 24% for predicting no change"}}, "atoms_in_the_cell": {"As": 14, "Se": 90}, "density_g_per_cm3": 4.291, "youngs_modulus_gpa": 13.372, "mean_coordination": 2.135, "mean_bond_length_angstrom": 2.384, "formation_energy_ev_per_atom": 0.048, "static_dielectric_constant": 8.715, "refractive_index": 2.715, "tauc_gap_ev": 1.355, "bulk_modulus_gpa": 11.435, "shear_modulus_gpa": 5.123, "electronic_dielectric_constant": 7.202, "hse06_gap_between_levels_at_gamma_ev": 1.801, "failures": [], "structure_from_the_learned_potential": {"cubic_cell_side_angstrom": 14.662, "positions_angstrom": {"As": [[0.859, 7.448, 10.905], [4.946, 9.509, 2.413], [3.686, 7.474, 8.592], [7.822, 4.344, 12.042], [13.345, 7.49, 13.477], [4.082, 4.121, 3.771], [10.476, 8.795, 14.026], [6.49, 13.194, 3.877], [8.727, 9.601, 2.054], [2.396, 9.616, 6.266], [9.882, 12.71, 2.809], [10.505, 1.302, 7.904], [4.218, 0.968, 4.074], [3.178, 11.549, 0.1]], "Se": [[0.929, 8.582, 1.759], [0.06, 2.116, 6.203], [1.602, 3.889, 5.954], [8.133, 0.674, 8.055], [3.455, 13.443, 13.286], [8.603, 4.085, 14.29], [5.669, 7.166, 0.025], [13.743, 3.154, 1.851], [4.984, 10.0, 12.322], [7.707, 2.11, 6.175], [6.35, 8.267, 3.905], [13.555, 5.944, 5.725], [10.154, 10.847, 0.556], [10.847, 8.134, 8.395], [3.146, 6.717, 10.813], [0.463, 6.015, 12.813], [5.157, 3.42, 7.253], [10.797, 11.276, 4.526], [12.824, 13.41, 7.149], [0.073, 7.159, 7.353], [8.338, 12.592, 6.781], [0.568, 11.206, 6.314], [11.234, 5.825, 11.424], [1.454, 14.521, 1.237], [11.86, 7.413, 4.99], [8.709, 10.675, 5.416], [9.829, 3.236, 6.661], [12.369, 2.961, 3.758], [5.824, 13.59, 13.131], [6.268, 11.827, 9.717], [5.905, 8.346, 9.083], [9.765, 9.615, 11.784], [3.106, 0.609, 8.764], [10.562, 4.515, 9.58], [6.377, 4.666, 8.785], [9.431, 4.986, 3.116], [10.001, 7.136, 6.322], [0.049, 12.373, 11.747], [7.481, 4.674, 4.339], [12.657, 1.142, 11.024], [8.492, 11.74, 8.98], [2.733, 3.313, 1.939], [3.976, 3.966, 0.05], [0.894, 12.318, 0.499], [14.413, 5.383, 1.778], [12.529, 6.442, 0.803], [8.591, 14.398, 3.92], [8.73, 7.698, 0.55], [2.847, 4.099, 7.905], [13.221, 3.02, 7.774], [2.803, 13.0, 9.242], [9.017, 6.464, 11.903], [6.2, 13.902, 10.861], [10.273, 2.822, 2.735], [11.776, 11.846, 8.522], [13.426, 2.788, 12.588], [14.613, 11.372, 4.045], [7.076, 6.736, 7.839], [8.615, 0.558, 13.564], [6.037, 4.38, 2.41], [14.356, 5.953, 9.408], [14.153, 1.41, 9.322], [5.57, 14.549, 5.757], [13.416, 10.461, 11.701], [14.008, 9.205, 3.381], [3.791, 1.656, 10.785], [7.547, 2.122, 0.339], [3.493, 6.256, 14.463], [5.236, 14.477, 2.223], [10.905, 1.04, 13.878], [2.204, 3.21, 11.421], [6.716, 10.814, 1.398], [14.533, 9.398, 14.467], [0.687, 0.217, 3.399], [3.089, 6.359, 3.753], [3.867, 11.251, 3.779], [4.368, 10.961, 6.046], [12.496, 9.589, 7.801], [0.495, 12.662, 9.407], [4.676, 7.215, 5.216], [11.899, 13.994, 2.482], [2.425, 14.243, 4.858], [2.795, 9.698, 13.205], [11.181, 11.426, 11.996], [0.901, 2.119, 13.126], [11.3, 0.061, 5.988], [9.454, 2.921, 10.904], [11.973, 13.844, 0.141], [6.006, 7.87, 12.489], [2.456, 9.546, 8.689]]}}, "structure_relaxed_by_dft": {"cubic_cell_side_angstrom": 14.668, "positions_angstrom": {"As": [[0.541, 7.565, 10.802], [5.074, 9.69, 2.459], [3.419, 7.498, 8.564], [7.939, 4.25, 11.984], [13.189, 7.67, 13.573], [4.339, 4.292, 3.812], [10.17, 8.523, 13.937], [6.537, 13.187, 4.025], [8.73, 9.596, 2.135], [2.133, 9.75, 6.174], [10.047, 12.483, 2.955], [10.668, 1.409, 7.734], [4.279, 1.033, 4.385], [3.317, 11.624, 0.197]], "Se": [[0.806, 8.747, 1.794], [0.392, 2.722, 5.909], [1.964, 4.429, 6.263], [8.3, 0.828, 7.915], [3.645, 13.595, 13.511], [8.752, 4.029, 14.223], [5.447, 6.743, 0.114], [13.891, 3.16, 1.599], [5.163, 9.844, 12.646], [7.889, 2.172, 5.974], [6.343, 8.494, 4.109], [13.314, 5.904, 5.638], [10.349, 10.537, 0.603], [10.541, 7.947, 8.188], [2.881, 6.986, 10.848], [0.274, 6.207, 12.798], [5.33, 3.359, 7.417], [10.917, 11.154, 4.815], [12.506, 13.322, 7.829], [14.49, 7.156, 7.271], [8.31, 12.539, 6.82], [0.325, 11.354, 6.343], [11.194, 6.041, 11.218], [1.481, 14.605, 1.497], [11.711, 7.44, 4.834], [8.743, 10.609, 5.487], [10.005, 3.295, 6.403], [12.606, 2.832, 3.56], [5.993, 13.51, 13.158], [5.975, 11.958, 9.664], [5.678, 8.285, 9.061], [9.546, 9.763, 11.825], [3.192, 0.479, 8.989], [10.562, 4.62, 9.442], [6.72, 4.717, 8.701], [9.686, 4.741, 2.709], [9.739, 7.16, 6.008], [14.562, 12.332, 11.887], [7.819, 4.69, 4.099], [12.869, 1.192, 10.638], [8.185, 11.542, 8.989], [2.808, 3.142, 2.308], [3.762, 3.495, 0.191], [1.04, 12.484, 0.543], [14.487, 5.414, 1.693], [12.549, 6.534, 0.914], [8.746, 14.23, 3.956], [8.385, 7.714, 0.653], [3.107, 3.839, 8.225], [13.373, 3.22, 7.482], [2.788, 12.908, 9.442], [8.934, 6.473, 11.773], [6.257, 13.962, 10.889], [10.485, 2.528, 2.615], [11.25, 11.507, 8.56], [13.454, 3.01, 12.048], [14.394, 11.511, 4.063], [6.861, 6.824, 7.661], [9.006, 0.454, 13.42], [6.231, 4.18, 2.342], [14.264, 5.893, 9.31], [14.333, 1.475, 8.874], [5.715, 14.538, 5.943], [13.197, 10.479, 11.641], [13.814, 9.338, 3.357], [3.851, 1.561, 11.023], [7.875, 1.957, 0.215], [3.295, 5.753, 14.422], [5.315, 14.648, 2.483], [11.29, 0.827, 13.826], [2.355, 3.262, 11.544], [6.865, 11.056, 1.526], [14.445, 9.564, 14.505], [0.704, 0.095, 3.698], [3.293, 6.419, 3.266], [3.814, 11.362, 3.774], [4.177, 11.009, 6.056], [12.253, 9.417, 7.801], [0.434, 12.882, 9.625], [4.375, 7.517, 5.007], [11.985, 13.896, 2.561], [2.512, 14.209, 5.117], [2.853, 9.859, 13.228], [11.019, 11.479, 12.196], [0.77, 2.397, 13.093], [11.63, 14.605, 6.051], [9.715, 2.968, 10.886], [12.182, 13.62, 0.237], [5.767, 7.562, 12.62], [2.143, 9.553, 8.585]]}}, "run_times": ["melt and quench on a learned NEP in LAMMPS, and an anneal on PET-MAD-S 1.6, 6 runs (97 to 104 atoms): 634 to 1,070 s each on 4 vCPUs (AMD EPYC, Intel Xeon).", "r²SCAN+rVV10 relaxation in VASP, 6 runs (97 to 104 atoms): 883 to 2,355 s each on 16 vCPUs (AMD EPYC, Intel Xeon).", "r²SCAN response to a field in VASP, 4 runs (97 to 104 atoms): 2,349 to 4,725 s each on 16 vCPUs (AMD EPYC, Intel Xeon).", "r²SCAN+rVV10 force constants in VASP, 4 runs (97 to 104 atoms): 482 to 863 s each on 16 vCPUs (AMD EPYC, Intel Xeon).", "r²SCAN+rVV10 elastic constants in VASP, 6 runs (97 to 104 atoms): 989 to 1,861 s each on 16 vCPUs (AMD EPYC, Intel Xeon).", "HSE06 levels in VASP, 4 runs (97 to 104 atoms): 158 to 245 s each on 16 vCPUs (AMD EPYC).", "r²SCAN optical spectrum in VASP, 4 runs (97 to 104 atoms): 459 to 831 s each on 16 vCPUs (AMD EPYC, Intel Xeon)."]}